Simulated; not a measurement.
{"formula": "K8SrTe6", "space_group": "I-42m", "property": "relaxed structure and formation energy", "method": {"name": "r²SCAN+rVV10", "program": "dft"}, "notes": ["A learned potential took the relaxation's first steps, and DFT finished it. No distortion of lower symmetry was looked for, except any that an order of spins or orbitals brings, so the crystal may be unstable against one.", "The values with spin–orbit coupling rest on a further run, with no atom moved. All the others leave it out.", "The hull is built from a list of measured and predicted phases of these elements, in the same method. Most of those were relaxed by a learned potential and then loosely by DFT, which in a few left the potential's cell as it was.", "A label such as Te1 counts that element's sites, in the structure's order.", "The formation energy is relative to bcc K, fcc Sr (ferromagnetic in r²SCAN+rVV10, unlike the real metal; the moments lower that metal by about 8 meV per Sr atom) and trigonal Te.", "Our list of phases has no other structure of this formula, so none was compared.", "The relaxed crystal is itself among the listed phases, one from the Materials Project."], "structure": {"cell": {"a": 13.549, "c": 6.093}, "sites": [["K", "16j", 0.089, 0.2759, 0.2628], ["Sr", "2a", 0, 0, 0], ["Te", "4c", 0, 0.5, 0], ["Te", "8i", 0.152, 0.152, 0.766]], "relaxed_in": "r²SCAN+rVV10", "before_relaxation": {"source": "a calculated one from the Materials Project", "space_group": "I-42m", "cell": {"a": 13.618, "c": 6.222}, "sites": [["K", "16j", 0.0884, 0.2782, 0.26], ["Sr", "2a", 0, 0, 0], ["Te", "4c", 0, 0.5, 0], ["Te", "8i", 0.1517, 0.1517, 0.7658]]}}, "values": {"formation_energy_eV_per_atom": -1.264, "energy_above_hull_meV_per_atom": 17, "cohesive_energy_eV_per_atom": 2.89, "band_gap_eV": 0.0, "states_at_fermi_level_per_eV_per_atom": null, "unenhanced_sommerfeld_coefficient_mJ_per_K2_per_mol_of_atoms": null, "density_g_per_cm3": 3.46, "volume_Å3_per_atom": 37.28, "magnetic_order": "none", "formation_energy_with_spin_orbit_eV_per_atom": -1.258, "band_gap_with_spin_orbit_eV": 0.0, "states_at_fermi_level_with_spin_orbit_per_eV_per_atom": null, "dimensions_of_bonding": 3, "is_polar": false, "nearest_neighbours_Å": {"Te–Te": 3.05, "Sr–Te": 3.24, "K–Te": 3.56}, "neighbours": {"K": "6 Te at 3.56 to 3.68 Å and 1 K at 3.58 Å", "Sr": "4 Te at 3.24 Å [SrTe₄, with angles of 101 and 128°]", "Te1": "2 Te at 3.05 Å (180° apart) and 8 K (4 at 3.57 and 4 at 3.64 Å)", "Te2": "1 Sr at 3.24 Å and 8 K at 3.56 to 3.68 Å"}, "lowest_mixture_of_other_formulas": [{"formula": "K5Te3", "space_group": "I4/m", "share_of_atoms": 0.8, "formation_energy_eV_per_atom": -1.177, "structure_is_from": "the Materials Project"}, {"formula": "SrTe", "space_group": "Fm-3m", "share_of_atoms": 0.133, "formation_energy_eV_per_atom": -2.04, "structure_is_from": "the Materials Project"}, {"formula": "K2Te2", "space_group": "Pbam", "share_of_atoms": 0.067, "formation_energy_eV_per_atom": -1.014, "structure_is_by_analogy": true}], "energy_above_that_mixture_meV_per_atom": 17}, "notes_on_the_results": {"notes": ["No moments survive from a start with parallel spins.", "With spin–orbit coupling it has no gap, as the last band that the electrons could fill and the next overlap by at least 0.21 eV. Without it there is none, as they overlap by at least 0.19 eV. The two overlaps come from different k-points, so a change in them needn't all be the coupling's.", "No value is given for the states at the Fermi level or the Sommerfeld coefficient, since the k-mesh may be too coarse for them."], "on_the_method": {"known_error": "On compounds with a large volume per atom in our tests, it missed measured formation enthalpies by 0.06 eV per atom and volumes by 1.7% on average. Its competing phases and elements may have used any of our builds. Put on one zero, their energies agreed within 0.13 meV per atom in nine of ten, but about one magnetic run in fifty ended in another state."}}, "run_times": {"relaxation_and_ground_state": ["The learned potential PET-MAD, first guess at the structure, which DFT may not use (15 atoms): 11 s on 4 vCPUs (Intel Xeon).", "r²SCAN+rVV10 single point, 3 runs (15 atoms, 24 k-points): from 20 s (light settings) to 74 s (spin-polarised) on 4 vCPUs (Intel Xeon), summing to 2.1 min.", "r²SCAN+rVV10 relaxation, 2 runs (15 atoms, 81 k-points): 16 s (2 steps) and 32 s (6 steps) on 16 vCPUs (Intel Xeon).", "r²SCAN+rVV10 single point with band energies (15 atoms, 45 k-points, bands at 33 k-points): 27 s on 16 vCPUs (Intel Xeon).", "r²SCAN+rVV10 single point with density of states (15 atoms, 45 k-points, 360-point k-mesh for the density of states): 25 s on 16 vCPUs (Intel Xeon).", "r²SCAN+rVV10+SOC single point with density of states (15 atoms, 45 k-points, 360-point k-mesh for the density of states): 2.3 min on 16 vCPUs (Intel Xeon).", "r²SCAN+rVV10+SOC single point with band energies (15 atoms, 45 k-points, bands at 9 k-points): 48 s on 16 vCPUs (Intel Xeon).", "Together these used 85 vCPU-minutes."]}}